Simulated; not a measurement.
{"step": "Al(C2H5)2F* → Al(C2H5)2* + F*", "face": "Al₃Ta(110)", "about": "Part of a network of reactions for the thermal atomic layer deposition of Al3Ta on itself. The slab was cut from the crystal at rev-vdW-DF2's lattice (a = 3.846, c = 8.550 Å), and is 8.1 Å thick, with its lowest 57% of atoms held and Al outermost. In rev-vdW-DF2 it had the lowest surface energy of 23 endings of 9 low-index faces that aren't polar, each in its smallest cell, at chemical potentials midway between those of the film's equilibria with its two neighbouring solids. In rev-vdW-DF2's tests of this slab with Cl, CO and an adatom, a finer k-mesh than the energies' moved an energy of adsorption by up to 0.01 eV (0.7%), a wider cell (where the site was the same) by 0.01 eV (0.6%), and more held layers by 0.04 eV (2.3%), where the percentages are of those energies' mean size.", "method": "Plane-wave PAW DFT in our DFT code. rev-vdW-DF2 made the structures and vibrations, from starts that learned potentials proposed, and r²SCAN+rVV10, optB88-vdW and RPBE are single points on those structures. optB88-vdW is close kin to rev-vdW-DF2, so their agreement shows little, and RPBE has no dispersion, so it binds large fragments too weakly. A star marks what is adsorbed. Each fragment is alone in its cell on a clean face, where a film that grows is crowded and rough. Energies are electronic, with no zero-point energy unless they say so. The slab is Al66Ta18, with its lowest 48 atoms held, in a cell of 1.40 nm² by 25 Å, with a dipole correction. Its k-mesh is 2×2 shifted for structures and 3×3 for energies, which are extrapolated from a Gaussian smearing of 0.2 eV. Each energy had a search for lower electronic states. rev-vdW-DF2's also tested for a magnet, and the other methods have spin only where it found one. Wavenumbers are with the slab held still, so by the reduced mass the stretch of a bond to one of its atoms is too low, by up to about half where that atom is much the lighter. Reactants and products are each at their lowest found, and apart, from runs that aren't among those timed here. Free molecules and solids were relaxed in rev-vdW-DF2 too, in cells and meshes of their own, and each method has one cutoff for them and the slab. Atoms count as bonded within 1.22 times the sum of their covalent radii plus 0.1 Å, and hollows of different stacking aren't told apart.", "search": "The learned potential PET-MAD began 18 scans and 40 guesses with the bonds half made, and refined the lowest, which it also tried at 24 other places. Another learned potential climbed from 32 copies of the lowest tops. DFT tried 4 of the lowest paths, and a lower one may exist. Moves between sites and conformers are taken to be faster than the step. One calculator jumped between all these structures, which is the likely cause of any warning on its trajectory's energy.", "known_errors": ["Against 15 barriers of small molecules on Ru, Rh, Ir and NiAl, derived from measurements (three are those of functionals that match molecular beams, one of them RPBE), the mean absolute error was 0.41 eV (46% of the mean size) in rev-vdW-DF2, 0.50 (55%) in r²SCAN+rVV10, 0.35 (39%) in optB88-vdW and 0.16 (18%) in RPBE. On average rev-vdW-DF2 put the 7 from the gas 0.56 eV (77%) too low, the 5 splittings on the surface 0.29 eV (31%) too low and the 3 recombinations 0.28 eV (22%) too high. In rev-vdW-DF2, 29 differences between them of over 0.2 eV (0.87 on average) were 58% off, and 86% had the right sign. So rev-vdW-DF2 missed our pass mark (0.2 eV and 25%, with differences under 50% off and 85% right in sign). RPBE met it. Trends between faces are barely tested. No measured case had a halogen, a precursor or a large ligand, or was on Mo or a silicide.", "In all 26 whole reactions that were checked against tabulated enthalpies (of metal halides, carbonyls and RuO₄), all four methods put the way from the gaseous precursor to the film too far uphill, by a mean 1.6 to 1.9 eV a molecule (47% to 57% of the mean size). Their spread doesn't show this error, and how it's shared among the steps is unknown.", "A random 162 steps were searched again on PET-MAD alone, about three times as hard and from another seed. In rev-vdW-DF2 its top was over 0.1 eV lower (about 14% of a typical barrier) in 24, and that much higher in 11. Only 10 of the lower ones were converged saddles that lead to the products, and those were at most 0.5 eV lower.", "As a test of the program alone, VASP made r²SCAN+rVV10 single points on the same structures for 1099 steps of smaller fragments without spin. Its barriers differed from our DFT code's by a mean 0.004 eV (0.6% of their mean size), and by at most 0.03."], "outcome": "The top is a saddle that was converged on DFT's forces, with a negative curvature along its mode. DFT relaxations from its two sides gave the structures before and after it. Those could stop at 0.05 eV/Å, so either may be a shelf and no true minimum.", "top_above_the_reactants_eV": {"rev-vdW-DF2": 0.66, "r²SCAN+rVV10": 0.77, "optB88-vdW": 0.68, "RPBE": 0.62, "range": "0.15 eV, 22% of their mean size (0.11 eV without RPBE)"}, "top_above_the_free_molecule_eV": {"rev-vdW-DF2": -1.08, "r²SCAN+rVV10": -1.24, "optB88-vdW": -1.06, "RPBE": -0.05, "range": "1.19 eV, 139% of their mean size (0.18 eV without RPBE)", "signs": "agree"}, "reaction_energy_eV": {"rev-vdW-DF2": 0.65, "r²SCAN+rVV10": 0.81, "optB88-vdW": 0.65, "RPBE": 0.49, "range": "0.32 eV, 49% of their mean size (0.16 eV without RPBE)", "signs": "agree"}, "rates": {"about": "By transition-state theory, at kT/h over the highest in free energy of the top and the two sides, with no tunnelling, diffusion or count of equivalent paths. Where two fragments meet, a constant is per site, and is to be multiplied by both coverages. The adsorbate's atoms vibrate harmonically on a rigid slab, with imaginary modes and those under 50 cm⁻¹ raised to that, which understates the entropy of what is loosely bound.", "°C": [200, 300, 400], "forward": {"rev-vdW-DF2_zero_point_change_to_the_top_eV": -0.02, "rev-vdW-DF2_prefactor_over_the_top_at_300_°C_per_s": "6.4e+12", "log10_rate_constant_per_s": {"rev-vdW-DF2": [5.9, 7.2, 8.0], "r²SCAN+rVV10": [4.8, 6.2, 7.2], "optB88-vdW": [5.7, 7.0, 7.9], "RPBE": [6.4, 7.5, 8.3], "range": [1.6, 1.3, 1.1], "range_without_RPBE": [1.1, 1.0, 0.8]}}, "backward": {"rev-vdW-DF2_zero_point_change_to_the_top_eV": 0.0, "rev-vdW-DF2_prefactor_over_the_top_at_300_°C_per_s": "6.0e+11", "log10_rate_constant_per_s": {"rev-vdW-DF2": [11.7, 11.7, 11.7], "r²SCAN+rVV10": [12.3, 12.2, 12.2], "optB88-vdW": [11.5, 11.5, 11.6], "RPBE": [10.4, 10.6, 10.8], "range": [1.9, 1.6, 1.4], "range_without_RPBE": [0.8, 0.7, 0.6]}}, "from_the_gas": {"about": "Of an ideal gas that is trapped at every collision, and then either leaves or takes this step, on 15 sites a nm².", "collisions_per_site_and_s_at_10_Pa": [7900.0, 7200.0, 6600.0], "log10_chance_per_collision": {"rev-vdW-DF2": [0.0, 0.0, 0.0], "r²SCAN+rVV10": [0.0, 0.0, 0.0], "optB88-vdW": [0.0, 0.0, 0.0], "RPBE": [-5.8, -5.7, -5.7], "range": [5.8, 5.7, 5.7], "range_without_RPBE": [0.0, 0.0, 0.0]}}}, "in_rev-vdW-DF2": {"apart": {"Al(C2H5)2F*": "Al to 2 Al and 1 Ta; C to 1 Al; F to 1 Al", "Al(C2H5)2*": "Al to 4 Al and 1 Ta", "F*": "F to 2 Al"}, "along_the_path": {"before": {"eV_against_the_top_on_the_structures_mesh": -0.65, "parting_Al1–F16_Å": 1.88, "bonded": "Al to 4 Al and 1 Ta; C to 1 Al; F to 1 Al"}, "top": {"eV_against_the_top_on_the_structures_mesh": 0.0, "parting_Al1–F16_Å": 3.07, "bonded": "Al to 3 Al and 1 Ta; C to 1 Al; F to 2 Al"}, "after": {"eV_against_the_top_on_the_structures_mesh": -0.03, "parting_Al1–F16_Å": 3.37, "bonded": "Al to 3 Al and 1 Ta; C to 1 Al; F to 2 Al"}}, "at_the_top": {"bonds_to_the_slab_Å": {"Al1–Al(s)": [2.62, 2.85, 3.07], "Al1–Ta(s)": [2.69], "C9–Al(s)": [2.2], "F16–Al(s)": [1.81, 2.27]}, "own_bonds_Å": {"Al1–C2": 1.99, "C2–C5": 1.54, "Al1–C9": 2.23, "C9–C12": 1.54}, "bader_charge_e": -1.24, "bader_charges_e": {"Al1": 1.28, "C2": -0.65, "C5": 0.03, "C9": -0.85, "C12": 0.02, "F16": -0.96}, "work_function_eV": {"clean": 4.01, "with_it": 3.88}, "d_band_centre_of_the_bonded_atoms_when_clean_eV": 0.47, "largest_move_of_a_slab_atom_Å": 0.19, "wavenumbers_cm-1": "119i 45 66 78 99 107 131 135 138 177 202 217 235 274 286 367 409 490 580 616 869 898 930 935 972 975 1158 1168 1193 1207 1360 1365 1377 1392 1429 1432 1444 1449 2879 2897 2902 2912 2920 2945 2960 2978 2979 2982", "structure_Å": "Al1 0.00 0.00 1.43; C2 -0.85 -0.71 3.09; H3 -0.68 -1.80 3.08; H4 -0.32 -0.34 3.98; C5 -2.36 -0.43 3.20; H6 -2.91 -0.74 2.30; H7 -2.81 -0.96 4.05; H8 -2.56 0.65 3.35; C9 1.27 1.60 2.34; H10 2.24 2.11 2.23; H11 1.57 0.72 2.95; C12 0.31 2.52 3.12; H13 -0.70 2.09 3.22; H14 0.68 2.73 4.14; H15 0.20 3.48 2.60; F16 2.24 -2.10 1.53; Ta(s) -0.16 -0.30 -1.23; Al(s) -1.56 1.87 -0.05; Al(s) 1.22 -2.47 0.08; Al(s) 1.27 1.91 0.16; Al(s) 3.92 -2.44 0.05"}}, "notes": ["No barrier was sought between the gas and its adsorbed state.", "In r²SCAN+rVV10 the top lies below the reactants or the products, so the barrier is only the rise to the higher of those."], "run_times": ["a search for a fragment's poses with the learned potential PET-MAD (100 atoms): 1,151 s on 16 vCPUs (Intel Xeon).", "a search for a step's saddles with the learned potential PET-MAD (100 atoms): 1,217 s on 16 vCPUs (Intel Xeon).", "rev-vdW-DF2 search for a saddle and its ends in our DFT code, with the learned potential PET-MAD choosing the steps, 2 runs (100 atoms): 490 to 728 s each on 16 vCPUs (AMD EPYC, Intel Xeon).", "rev-vdW-DF2 relaxation of a slab in our DFT code (84 atoms): 35 s on 16 vCPUs (AMD EPYC).", "rev-vdW-DF2 single point on a slab in our DFT code, with a search for lower electronic states, 3 runs (84 to 100 atoms): 18 to 240 s each on 16 vCPUs (AMD EPYC).", "r²SCAN+rVV10 single point on a slab in our DFT code, with a search for lower electronic states, 2 runs (84 to 100 atoms): 126 to 244 s each on 16 vCPUs (AMD EPYC, Intel Xeon).", "optB88-vdW single point on a slab in our DFT code, with a search for lower electronic states, 2 runs (84 to 100 atoms): 29 to 82 s each on 16 vCPUs (AMD EPYC, Intel Xeon).", "RPBE single point on a slab in our DFT code, with a search for lower electronic states, 2 runs (84 to 100 atoms): 28 to 40 s each on 16 vCPUs (AMD EPYC).", "searches for saddles and their ends with a learned potential, and not DFT (100 atoms): 34 s on one shared H100.", "rev-vdW-DF2 force constants of an adsorbate by finite differences in our DFT code, 3 runs (100 atoms): 568 to 1,442 s each on 16 vCPUs (AMD EPYC, Intel Xeon)."]}